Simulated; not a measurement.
{"formula": "BaSr3Pt", "space_group": "Pmn2_1", "property": "orbital make-up of the electronic states", "method": {"name": "r²SCAN+rVV10, with Löwdin's projections of the states", "program": "our DFT code", "known_error": "In our tests on 61 crystals, our DFT code and VASP agreed within 0.05 eV on a centre and 1 point on a share nine times in ten, but another choice of orbitals often changes a share by 10 to 60% of itself, and typically moves a centre by 0.1 eV, or by 0.3 for an early metal's d and 0.7 for a metal's p."}, "notes": ["Our DFT code projects the states on free atoms' orbitals, made orthogonal by Löwdin's method, and our own script averages over energy, so counts and shares are approximate.", "A shell's centre is the mean energy of the middle 80% of its filled states, over all its element's atoms, and its marks are the means around their 10% and 90% points. Its count includes its share of the bonds, so a formally empty shell has one too.", "Energies are from the Fermi level, and states are counted down to −12 eV, or −17 for Ba 5p. A shell may have gaps between its marks, so its centre is a mean and needn't be a level. Weight in a distant band can pull a mark far out, and the centre too.", "Densities of states are of both spins, and are converged to about 5%, except beside narrow peaks and in dips. Those at the Fermi level are averaged over about 0.1 eV, so beside a steep edge they take in its tail.", "The rest of the states lies in shells that aren't named, such as most elements' outer s, or in no orbital, as between the atoms. Most metals' empty p shells aren't projected on, so their neighbours' counts and shares take in part of that weight.", "The empty d shells of Ba and Sr are projected on for the shares, and not for the counts.", "The d shells of Ba and Sr are wide enough to take in part of the neighbours' states, so their weight at the Fermi level can be too high.", "These states are calculated without spin–orbit coupling, which would split Ba 5p and Pt 5d."], "caution": "The crystal's structure or ground state is in some doubt; see the notes after the results.", "values": {"filled_shells": {"Ba 5p": {"electrons_per_atom": 6.0, "centre_eV": -14.56, "lower_mark_eV": -14.6, "upper_mark_eV": -14.5}, "Pt 5d": {"electrons_per_atom": 9.6, "centre_eV": -3.14, "lower_mark_eV": -3.2, "upper_mark_eV": -3.0}}, "states_at_the_fermi_level_per_eV_per_atom": 0.57, "mean_states_per_eV_per_atom_in_ranges_from_the_fermi_level": {"−1.5 to 0 eV": 0.6, "−0.3 to 0 eV": 0.49, "0 to 0.3 eV": 0.97, "0 to 1.5 eV": 1.28}, "shares_at_the_fermi_level_percent": {"Sr 4d": 47, "Ba 5d": 30, "Pt 5d": 1, "the rest": 21}, "states_at_the_fermi_level_per_eV_per_atom_of_its_element": {"Ba 5d": 0.85, "Sr 4d": 0.45, "Pt 5d": 0.042}}, "structure": {"cell": {"a": 8.596, "b": 7.548, "c": 7.137}, "sites": [["Ba", "2a", 0, 0.1702, 0], ["Sr", "2a", 0, 0.8189, 0.4788], ["Sr", "4b", 0.2493, 0.3432, 0.4875], ["Pt", "2a", 0, 0.5012, 0.2369]], "relaxed_in": "r²SCAN+rVV10", "starting_structure": "a calculated one from the Alexandria database"}, "ground_state": {"method": "r²SCAN+rVV10", "program": "our DFT code", "energy_above_hull_meV_per_atom": 5, "magnetic_order": "none"}, "notes_on_the_results": {"notes": ["Within 1.5 eV of the Fermi level the density of states, per eV and atom and averaged over about 0.1 eV, is highest (1.80) at the upper end of that range. Within 1.5 eV of the Fermi level it is lowest (0.37) at −1.40 eV.", "The remaining notes are on the crystal's structure and ground state.", "Another structure of this formula, one from OQMD in space group I4mm, lies 5 meV per atom below the crystal."]}, "run_times": {"this_property": ["Our DFT code, r²SCAN+rVV10 single point with density of states, 2 runs (10 atoms, 100 k-points, 648-point k-mesh for the density of states): 81 s to 2.1 min each on 16 vCPUs (Intel Xeon).", "Of these, the runs added for the analysis of the shells (methods run: r²SCAN+rVV10) used 22 vCPU-minutes.", "Of these, the runs added for the analysis of the Fermi level (methods run: r²SCAN+rVV10) used 34 vCPU-minutes.", "A calculation may also rest on runs that weren't added for it."]}}